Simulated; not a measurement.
{"material": "amorphous SiO₂/largely crystalline HfO₂ with an oxide layer of 75% V and 25% Be", "family": "dipole layers between amorphous silica and largely crystalline hafnia", "design": {"dopant": "Be", "codopant": "V", "share": 75}, "added_cations_1e14_per_cm2": {"Be": 1.81, "V": 5.44}, "method": "Learned potentials made this structure. NEP89 quenched the two films, and PET-MAD relaxed them, and then, with every mass set to 25 u, melted the middle of the stack at 5000 K, held it at 3200 K for 4.5 ps, cooled it to 1400 K in 9 ps and then to 100 K, and relaxed it. r²SCAN at 500 eV (PAW, Γ point, dipole correction) then relaxed it for up to 12 steps, towards 0.12 eV/Å. Atoms tagged 0 stayed where the potentials put them, and those tagged 2 moved as one body. The undoped stacks' and crystalline oxides' values were calculated beforehand in the DFT code, with the same PAW files. A threshold shift is the vacuum step of a blank, which is the same stack with a layer of HfO₂, less this stack's.", "check_against_measurements": "This method missed its check: for six elements, differences between mean shifts were 0.32 V off, where 0.25 was allowed and predicting no change gives 0.44. That supports a large change's direction, and not its size. The other quantities are unchecked. No measured shift was compared for Be. No measured shift was compared for V.", "limits": "There is no silicon channel, gate metal or fixed charge, and the layer was put at the interface by hand. The potentials have no explicit long-range electrostatics. PET-MAD's energies favour large dipoles more than r²SCAN's do, so it probably exaggerates differences between layers. The slab's free faces can set its gap. The melt's height is fixed by an assumed volume for each oxide, which the added thickness mostly repeats.", "note": "This is one small glass. Its step scatters from glass to glass by 0.6 to 1.2 V, depending on the layer, so only the mean of many is a prediction. A state's shares are as the DFT code divides it among the atoms, and another division would give other shares.", "zero_of_the_shifts": "The blank only adds HfO₂ to HfO₂, which should shift nothing, yet its vacuum step lies 0.26 ± 0.05 V from that of the stack with no layer, for an unknown cause. So the zero of these shifts is unsure by about that much, and those from the blank were mostly more negative than the measured ones.", "threshold_shift_of_all_cells_V": {"mean": 0.0, "standard_error": 0.072, "cells": 127, "mean_from_the_stack_with_no_layer": 0.265}, "r2SCAN": {"vacuum_step_hafnia_less_silica_eV": -1.889, "slab_gap_eV": 2.17, "highest_filled_state_shares": {"O": 0.94, "Si": 0.04, "Hf": 0.0, "Be": 0.01, "V": 0.01}, "lowest_empty_state_shares": {"O": 0.26, "Si": 0.0, "Hf": 0.04, "Be": 0.01, "V": 0.69}, "threshold_shift_V": 0.428, "largest_force_left_eV_per_angstrom": 0.108, "dopants": {"Be": {"effective_coordination_number": 3.39, "oxygen_bond_angstrom": 1.601, "share_of_its_oxygens_on_Si": 0.29, "share_of_its_oxygens_on_Hf": 0.43}, "V": {"effective_coordination_number": 3.65, "oxygen_bond_angstrom": 1.707, "share_of_its_oxygens_on_Si": 0.13, "share_of_its_oxygens_on_Hf": 0.7}}, "Si_O_Si_bridges": 44, "oxygens_on_one_Si": 8, "O_O_bonds": 0}, "structure_from_the_learned_potentials": {"cell_angstrom": [10.5, 10.5, 29.0], "elements": "O Si O O O O O O O O O O O Si Si Si O O Si Si O O O O Si Si O Si Si O Si O Si O O O O Si O Si Si O O O Si O O O O O Si O O O O O O O Si O Si O Si O O Si Si Si Si O O O Hf O O Hf Hf O O O O O O O O O O O O Hf O O O Hf O Hf O O O O O O Hf O Hf O O Hf Hf Hf O O Hf O O O Hf Hf O O O O Hf O Hf Hf O Hf O Hf O Hf O O Hf Hf O O O Hf O O O Hf Be O O V O Be O O O V V O O O O O O V O O O O V O V", "tags": "0110011100010000110011011111000110010011100000101001011000011110001100111112112222211121222111121121222111221121222211221121212211222112221112121111111111111111111111111", "positions_angstrom": [[9.02, 7.674, 5.885], [6.886, 8.192, 13.361], [2.996, 7.626, 10.724], [6.569, 7.898, 8.495], [5.704, 0.952, 7.537], [4.055, 6.403, 15.622], [6.949, 6.769, 12.546], [2.499, 1.828, 9.498], [7.184, 9.766, 5.948], [5.627, 4.313, 5.319], [6.888, 3.154, 7.204], [1.21, 3.368, 11.43], [9.786, 10.264, 5.845], [10.114, 6.482, 6.223], [3.222, 9.884, 6.166], [6.782, 3.162, 5.576], [10.217, 8.334, 12.369], [1.106, 7.322, 14.385], [4.653, 4.762, 6.585], [9.652, 3.538, 5.86], [5.697, 6.113, 10.29], [0.486, 7.645, 9.925], [3.261, 10.345, 7.718], [5.854, 2.796, 9.547], [5.912, 5.683, 11.866], [1.913, 6.94, 9.722], [2.023, 9.869, 10.001], [9.906, 7.438, 11.112], [9.175, 4.836, 8.482], [6.327, 1.685, 5.085], [5.993, 0.391, 6.013], [6.942, 10.026, 9.932], [2.934, 9.196, 11.172], [0.166, 2.249, 5.718], [3.303, 5.57, 6.16], [10.174, 5.854, 11.618], [5.41, 5.811, 7.551], [2.508, 6.942, 6.578], [4.446, 9.778, 11.083], [5.511, 2.842, 11.122], [7.747, 8.792, 9.218], [2.224, 7.022, 8.17], [3.272, 8.268, 6.085], [9.987, 6.098, 7.815], [8.67, 9.215, 6.376], [1.891, 0.118, 5.544], [8.506, 7.876, 10.348], [4.352, 3.371, 7.422], [6.102, 2.005, 14.421], [10.084, 5.055, 5.413], [0.534, 0.724, 6.248], [9.86, 4.196, 9.777], [1.067, 7.062, 5.866], [2.502, 1.19, 12.057], [6.317, 4.086, 11.811], [8.748, 9.251, 7.997], [8.274, 3.358, 5.004], [9.363, 3.619, 7.443], [5.638, 2.512, 8.01], [3.926, 3.168, 11.275], [5.984, 10.291, 11.234], [4.689, 5.692, 13.005], [0.501, 4.694, 10.799], [4.597, 10.316, 5.445], [0.81, 0.624, 7.877], [6.348, 6.304, 8.751], [2.498, 2.436, 11.018], [4.696, 5.34, 14.593], [2.168, 0.381, 8.767], [7.698, 5.417, 8.746], [6.67, 9.445, 12.404], [1.795, 5.374, 10.092], [0.06, 7.85, 18.455], [6.809, 0.604, 18.811], [7.464, 3.55, 20.334], [2.017, 0.781, 23.563], [2.12, 10.002, 19.919], [8.942, 6.48, 18.275], [3.766, 7.18, 23.995], [3.766, 9.987, 23.936], [7.265, 9.989, 23.943], [7.268, 1.93, 23.994], [3.767, 4.738, 23.941], [5.56, 8.593, 18.25], [7.291, 6.142, 20.254], [3.706, 8.849, 20.356], [9.007, 4.784, 21.987], [1.154, 6.605, 17.156], [9.016, 7.506, 22.18], [9.016, 0.784, 23.566], [5.515, 10.032, 21.982], [8.086, 10.309, 16.504], [3.891, 9.418, 16.288], [5.45, 9.89, 19.823], [0.552, 8.789, 20.227], [2.017, 6.032, 23.568], [0.428, 2.757, 17.156], [3.825, 6.063, 19.71], [9.006, 10.033, 21.982], [1.316, 1.353, 19.289], [7.264, 4.74, 23.949], [5.516, 4.784, 21.986], [5.518, 0.782, 23.567], [5.504, 3.378, 18.771], [5.546, 5.083, 19.865], [3.879, 0.707, 19.524], [3.766, 1.928, 23.993], [0.267, 3.368, 22.468], [7.791, 5.25, 16.707], [2.194, 5.013, 19.782], [2.014, 4.78, 21.985], [1.278, 4.785, 15.165], [3.768, 8.618, 22.465], [2.017, 2.253, 22.176], [5.517, 7.505, 22.182], [2.014, 10.028, 21.98], [5.166, 7.866, 16.307], [9.103, 5.121, 19.898], [0.264, 9.988, 23.933], [0.268, 7.18, 23.993], [2.547, 3.945, 17.977], [8.82, 9.01, 18.548], [0.267, 8.617, 22.464], [2.185, 9.252, 12.653], [7.267, 3.373, 22.47], [7.352, 2.545, 18.583], [7.268, 7.182, 23.996], [3.767, 3.369, 22.467], [0.191, 3.586, 20.09], [2.154, 3.23, 15.904], [0.268, 1.929, 23.992], [9.015, 6.034, 23.571], [5.519, 2.256, 22.182], [5.724, 8.199, 14.476], [7.295, 7.62, 18.815], [5.518, 6.033, 23.571], [9.017, 2.257, 22.179], [0.266, 4.738, 23.939], [0.456, 6.15, 19.761], [3.76, 2.412, 18.543], [3.563, 3.504, 20.344], [2.017, 7.502, 22.178], [1.524, 10.044, 15.104], [7.266, 8.622, 22.468], [8.275, 10.45, 18.181], [6.225, 5.889, 17.977], [5.946, 1.367, 11.631], [0.54, 6.29, 15.578], [6.222, 4.953, 15.16], [0.988, 8.281, 13.161], [7.008, 8.777, 20.412], [9.346, 5.776, 15.585], [0.033, 0.652, 13.015], [2.376, 10.119, 16.53], [5.704, 2.989, 15.573], [1.763, 2.02, 14.449], [9.145, 1.334, 18.641], [4.797, 2.124, 16.745], [10.044, 8.352, 16.344], [7.31, 7.575, 16.535], [7.217, 3.219, 16.613], [1.538, 0.599, 13.422], [1.646, 9.322, 17.958], [3.999, 3.883, 14.986], [8.265, 8.518, 14.208], [8.785, 4.041, 18.208], [0.062, 2.338, 18.716], [2.564, 1.27, 16.961], [8.497, 8.799, 15.902]]}, "structure_after_r2SCAN": {"cell_angstrom": [10.5, 10.5, 29.0], "elements": "O Si O O O O O O O O O O O Si Si Si O O Si Si O O O O Si Si O Si Si O Si O Si O O O O Si O Si Si O O O Si O O O O O Si O O O O O O O Si O Si O Si O O Si Si Si Si O O O Hf O O Hf Hf O O O O O O O O O O O O Hf O O O Hf O Hf O O O O O O Hf O Hf O O Hf Hf Hf O O Hf O O O Hf Hf O O O O Hf O Hf Hf O Hf O Hf O Hf O O Hf Hf O O O Hf O O O Hf Be O O V O Be O O O V V O O O O O O V O O O O V O V", "tags": "0110011100010000110011011111000110010011100000101001011000011110001100111112112222211121222111121121222111221121222211221121212211222112221112121111111111111111111111111", "positions_angstrom": [[9.02, 7.674, 5.885], [6.917, 8.134, 13.263], [3.015, 7.59, 10.699], [6.569, 7.898, 8.495], [5.704, 0.952, 7.537], [4.119, 6.212, 15.569], [6.979, 6.712, 12.461], [2.511, 1.829, 9.483], [7.184, 9.766, 5.948], [5.627, 4.313, 5.319], [6.888, 3.154, 7.204], [1.217, 3.353, 11.422], [9.786, 10.264, 5.845], [10.114, 6.482, 6.223], [3.222, 9.884, 6.166], [6.782, 3.162, 5.576], [10.248, 8.319, 12.362], [1.174, 7.16, 14.267], [4.653, 4.762, 6.585], [9.652, 3.538, 5.86], [5.67, 6.078, 10.26], [0.498, 7.639, 9.921], [3.261, 10.345, 7.718], [5.858, 2.786, 9.542], [5.925, 5.633, 11.812], [1.914, 6.917, 9.711], [2.049, 9.861, 9.998], [9.916, 7.437, 11.101], [9.175, 4.836, 8.482], [6.327, 1.685, 5.085], [5.993, 0.391, 6.013], [6.952, 10.029, 9.903], [2.968, 9.158, 11.138], [0.166, 2.249, 5.718], [3.303, 5.57, 6.16], [10.184, 5.853, 11.609], [5.41, 5.811, 7.551], [2.508, 6.942, 6.578], [4.484, 9.72, 11.081], [5.513, 2.815, 11.106], [7.755, 8.789, 9.208], [2.224, 7.022, 8.17], [3.272, 8.268, 6.085], [9.987, 6.098, 7.815], [8.67, 9.215, 6.376], [1.891, 0.118, 5.544], [8.517, 7.882, 10.344], [4.352, 3.371, 7.422], [6.1, 1.802, 14.257], [10.084, 5.055, 5.413], [0.534, 0.724, 6.248], [9.848, 4.193, 9.783], [1.067, 7.062, 5.866], [2.524, 1.164, 12.013], [6.346, 4.045, 11.783], [8.748, 9.251, 7.997], [8.274, 3.358, 5.004], [9.363, 3.619, 7.443], [5.638, 2.512, 8.01], [3.932, 3.164, 11.275], [6.01, 10.269, 11.208], [4.705, 5.635, 12.943], [0.498, 4.68, 10.795], [4.597, 10.316, 5.445], [0.81, 0.624, 7.877], [6.348, 6.304, 8.751], [2.506, 2.431, 11.0], [4.736, 5.176, 14.499], [2.168, 0.381, 8.767], [7.698, 5.417, 8.746], [6.746, 9.438, 12.369], [1.786, 5.354, 10.079], [0.087, 7.582, 18.308], [6.853, 0.326, 18.681], [7.482, 3.253, 20.174], [2.06, 0.467, 23.409], [2.163, 9.714, 19.772], [8.981, 6.213, 18.134], [3.809, 6.865, 23.841], [3.809, 9.672, 23.781], [7.308, 9.674, 23.789], [7.311, 1.616, 23.84], [3.81, 4.423, 23.786], [5.578, 8.332, 18.109], [7.344, 5.853, 20.127], [3.743, 8.56, 20.202], [9.049, 4.47, 21.833], [1.183, 6.371, 17.006], [9.058, 7.191, 22.025], [9.058, 0.469, 23.411], [5.558, 9.718, 21.828], [8.096, 10.11, 16.394], [3.848, 9.259, 16.101], [5.489, 9.614, 19.689], [0.591, 8.496, 20.076], [2.06, 5.717, 23.414], [0.472, 2.561, 17.051], [3.904, 5.763, 19.599], [9.048, 9.718, 21.827], [1.363, 1.086, 19.161], [7.307, 4.425, 23.795], [5.558, 4.469, 21.832], [5.56, 0.468, 23.413], [5.539, 3.051, 18.621], [5.619, 4.754, 19.721], [3.916, 0.406, 19.344], [3.809, 1.613, 23.839], [0.31, 3.054, 22.313], [7.826, 4.983, 16.548], [2.263, 4.747, 19.654], [2.057, 4.465, 21.831], [1.32, 4.608, 14.999], [3.811, 8.303, 22.31], [2.06, 1.939, 22.022], [5.56, 7.19, 22.028], [2.057, 9.714, 21.826], [5.162, 7.752, 16.155], [9.146, 4.84, 19.747], [0.307, 9.673, 23.779], [0.31, 6.865, 23.839], [2.606, 3.713, 17.849], [8.828, 8.737, 18.369], [0.31, 8.302, 22.309], [2.211, 9.208, 12.614], [7.309, 3.059, 22.316], [7.391, 2.267, 18.407], [7.311, 6.867, 23.842], [3.81, 3.054, 22.313], [0.208, 3.284, 19.967], [2.204, 3.091, 15.798], [0.311, 1.614, 23.838], [9.058, 5.72, 23.416], [5.562, 1.941, 22.027], [5.729, 8.108, 14.347], [7.314, 7.326, 18.668], [5.56, 5.718, 23.417], [9.06, 1.942, 22.025], [0.308, 4.424, 23.784], [0.503, 5.847, 19.602], [3.779, 2.126, 18.395], [3.597, 3.197, 20.198], [2.059, 7.188, 22.024], [1.415, 9.9, 14.981], [7.309, 8.308, 22.313], [8.29, 10.194, 18.063], [6.317, 5.551, 17.861], [5.925, 1.337, 11.606], [0.564, 6.099, 15.42], [6.257, 4.74, 15.022], [1.029, 8.216, 13.13], [7.041, 8.479, 20.258], [9.378, 5.581, 15.433], [0.02, 0.606, 12.852], [2.321, 9.931, 16.377], [5.709, 2.78, 15.415], [1.743, 1.867, 14.399], [9.195, 1.054, 18.482], [4.771, 1.908, 16.558], [10.079, 8.115, 16.217], [7.303, 7.339, 16.401], [7.235, 2.963, 16.445], [1.51, 0.513, 13.308], [1.646, 9.088, 17.803], [4.027, 3.718, 14.833], [8.285, 8.373, 14.144], [8.821, 3.763, 18.06], [0.103, 2.07, 18.586], [2.552, 1.061, 16.833], [8.518, 8.585, 15.838]]}, "run_times": ["melt and quench of 2 cells with the learned potential PET-MAD, 64 runs (169 atoms): 3,076 to 5,686 s each on 4 vCPUs (AMD EPYC, Intel Xeon).", "r²SCAN relaxation, 127 runs (169 atoms): 107 to 1,197 s each on 16 vCPUs (AMD EPYC, Intel Xeon).", "HSE06 single point, 4 runs (169 atoms): 589 to 665 s each on 16 vCPUs (AMD EPYC)."]}